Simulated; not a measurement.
{"material": "I4₁md NbAs(101) on P-3m1 Zr₅Te₆(10-10)", "family": "joints between two conductors", "design": {"substrate": "Zr5Te6", "film": "NbAs", "fit": 1}, "method": "One abrupt interface between two stoichiometric slabs in vacuum, at 0 K, with the film strained to the substrate. Indices are on the axes of each space group's standard setting. Each crystal was relaxed beforehand in r²SCAN+rVV10 in VASP. The learned potential PET-MAD ranked its faces and endings, and with D3 chose the arrangement, and but for magnetic metals and some other magnets set the film's thinning and inner displacements and each slab's far face, which DFT holds as they are. r²SCAN+rVV10 in our DFT code (PAW, 480 eV, dipole correction) relaxed up to 6 Å on each side of the interface, and the same atoms of each slab alone, for up to three pairs of endings. The values are those of the pair with the highest work of separation less the cost of its two cuts, which is the potential's less what the bare slabs gain in DFT.", "check_against_measurements": {"summary": "The works were compared with published values for 30 pairs. The 6 pairs of solid elements, whose values rest on estimated surface energies, were 0.27 J/m² off (root mean square), but the 24 of a metal on a carbide, nitride or boride, mostly measured as liquid drops and then raised by 28% (the median by which the solid metals' calculated surface energies exceed their liquids' measured surface tensions), were 1.3 J/m² too high on average, and their differences hardly beat predicting none (1.15 against 1.26 J/m²). The work functions of 41 faces, nearly all of elements, were 0.31 eV off, and 0.11 eV too low on average. Works between other compounds, and the distance, are unchecked. About a fifth of the library was added after this comparison: most of its magnets, ordered alloys and semimetals, every crystal of over 24 atoms, and those with Pr, Nd or a noble gas.", "properties": {"work of separation": {"bar": "missed, with an error in a change of 1.18 J/m², against a bar of 0.45 and 1.44 for predicting no change", "least_change_taken_as_resolved": "1.45 J/m²"}, "contact potential": {"bar": "missed, with an error in a change of 0.41 eV, against a bar of 0.30 and 0.82 for predicting no change", "least_change_taken_as_resolved": "0.45 eV"}}}, "warnings": ["Only those faces of Zr₅Te₆ that have small cells were tried, so it may have one of lower energy.", "Nothing tests how far the two crystals would react in time, or whether this interface could be grown. Other faces, endings or oxygen contents can give very different values."], "caution": "Some of these results are doubtful; see the notes after them.", "substrate": {"formula": "Zr5Te6", "space_group": "P-3m1", "lattice_lengths_A": [11.77, 11.77, 7.124], "face": "(10-10)", "cells_in_the_ending": 1, "outer_planes_before_relaxing": "Te₃, Zr₂ at 0.9 Å, Zr at 1.2 Å, Zr₂ at 1.5 Å", "on_the_relaxed_bare_face": "each element's outermost atom lies at a depth of 0.0 Å for Te and 1.4 Å for Zr", "bare_work_function_eV": 4.24}, "film": {"formula": "NbAs", "space_group": "I4_1md", "lattice_lengths_A": [3.454, 3.454, 11.718], "face": "(101)", "cells_in_the_ending": 1, "outer_planes_before_relaxing": "As, Nb at 0.6 Å, Nb at 1.4 Å, As at 2.5 Å", "on_the_relaxed_bare_face": "each element's outermost atom lies at a depth of 0.0 Å for As and 0.7 Å for Nb", "note": "The lattice lengths are the unstrained crystal's, and the bare levels the strained film's.", "bare_work_function_eV": 4.48}, "fit": "4 cells of NbAs(101) on 1 of Zr₅Te₆(10-10), with [010] along [0001], in 83.9 Å² and 130 atoms; the film is strained by +3.1% and −3.6% in the plane and −0.1% along its normal", "values": {"work_of_separation_J_per_m2": 1.69, "shortest_distance_across_A": 2.66, "contact_potential_eV": 0.24}, "standard_errors": {"work_of_separation_J_per_m2": 0.03, "contact_potential_eV": 0.02, "shortest_distance_across_A": 0.03}, "definitions": {"work_of_separation_J_per_m2": "The energy to part the interface into two relaxed slabs, with the film still strained.", "shortest_distance_across_A": "The shortest distance between an atom of the substrate and one of the film.", "contact_potential_eV": "The film's work function less the substrate's, on the bare faces that join.", "standard_errors": "Rough allowances for tied endings, a field in a slab, charge in r²SCAN's bands or a semimetal's gap on the k-mesh. They aren't statistical, and leave out the method's own error."}, "search": ["the learned potential PET-MAD, with D3's dispersion, relaxed 48 placings of 6 pairs of endings, and has a work of separation of 1.80 J/m² for this one", "Zr₅Te₆ ends, before relaxing and in one cell of its face, in Te₃, Zr₂ at 0.9 Å, Zr at 1.2 Å, Zr₂ at 1.5 Å", "NbAs ends, before relaxing and in one cell of its face, in As, Nb at 0.6 Å, Nb at 1.4 Å, As at 2.5 Å"], "other_endings": ["in the same DFT with Zr₅Te₆ ending in Te₃, Zr₅ at 1.2 Å, Te₃ at 2.3 Å, which ranks 0.09 J/m² behind: contact potential +0.19 eV and work of separation 1.62 J/m², with a bare work function of 4.29 eV for Zr₅Te₆ and As–Zr nearest across (its joined cell's furthest atom, of Te, moved 1.61 Å; less sure, for a rearranged joined cell)", "in the same DFT with Zr₅Te₆ ending in another arrangement of the same planes, which ranks 0.12 J/m² behind: contact potential +0.27 eV and work of separation 1.59 J/m², with a bare work function of 4.21 eV for Zr₅Te₆ and As–Zr nearest across (its joined cell's furthest atom, of Zr, moved 0.88 Å)", "another pair of endings ties with the first, in this ranking or in the potential's alone, so its values could have come first"], "bonding": "shortest distance across 2.66 Å (As–Zr, the film's atom first); contacts within 1.17 times their covalent radii and 0.7 Å of both atoms' shortest: As–Zr 8.3 per nm² at 2.66–2.84 Å, Nb–Te 8.3 per nm² at 2.79–3.18 Å, Nb–Zr 4.8 per nm² at 2.91–3.20 Å, As–Te 1.2 per nm² at 2.96 Å", "structure": {"cell_A": [[7.124, 0.0, 0.0], [0.0, 11.77, 0.0], [0.0, 0.0, 48.0]], "symbols": "Te Te Te Zr Zr Zr Zr Zr Te Te Te Te Te Te Zr Zr Zr Zr Zr Te Te Te Te Te Te Zr Zr Zr Zr Zr Te Te Te Te Te Te Zr Zr Zr Zr Zr Te Te Te Te Te Te Zr Zr Zr Zr Zr Te Te Te Te Te Te Zr Zr Zr Zr Zr Te Te Te As Nb Nb As As Nb Nb As As Nb Nb As As Nb Nb As As Nb Nb As As Nb Nb As As Nb Nb As As Nb Nb As As Nb Nb As As Nb Nb As As Nb Nb As As Nb Nb As As Nb Nb As As Nb Nb As As Nb Nb As As Nb Nb As", "substrate_atoms": 66, "positions_from_the_learned_potential_A": [[5.22, 5.89, 7.46], [5.38, 1.96, 7.4], [5.38, 9.81, 7.4], [3.69, 3.67, 8.8], [3.68, 8.11, 8.8], [3.76, 11.77, 8.97], [6.87, 4.02, 9.05], [6.87, 7.75, 9.05], [1.6, 9.92, 9.64], [1.61, 1.86, 9.63], [1.87, 5.89, 9.62], [5.71, 11.77, 10.94], [5.05, 7.72, 11.17], [5.05, 4.06, 11.17], [0.04, 5.89, 12.11], [0.01, 2.35, 12.09], [0.01, 9.42, 12.09], [3.52, 1.64, 11.93], [3.52, 10.13, 11.93], [2.06, 4.0, 13.17], [2.06, 7.77, 13.17], [1.49, 11.77, 13.28], [5.06, 5.89, 14.25], [5.37, 1.93, 14.36], [5.37, 9.84, 14.36], [0.0, 7.64, 15.11], [0.0, 4.13, 15.11], [3.48, 0.0, 15.48], [3.56, 8.02, 15.78], [3.56, 3.75, 15.78], [1.49, 9.86, 16.58], [1.49, 1.91, 16.58], [1.75, 5.89, 16.65], [5.37, 11.77, 17.7], [5.64, 7.79, 17.77], [5.64, 3.98, 17.77], [3.56, 9.63, 18.57], [3.56, 2.14, 18.57], [3.64, 5.89, 18.87], [0.0, 10.02, 19.24], [0.0, 1.75, 19.24], [1.75, 3.96, 19.99], [1.75, 7.81, 19.99], [2.06, 0.0, 20.1], [5.64, 5.89, 21.07], [5.06, 1.88, 21.18], [5.06, 9.89, 21.18], [0.04, 11.75, 22.16], [0.05, 8.26, 22.29], [7.11, 3.57, 22.26], [3.57, 7.53, 22.16], [3.56, 4.2, 22.16], [2.07, 9.97, 23.44], [1.86, 1.95, 23.63], [1.56, 5.79, 23.45], [5.66, 0.18, 24.72], [5.34, 7.8, 24.5], [5.06, 4.0, 24.65], [0.14, 2.46, 26.12], [0.09, 9.57, 25.59], [2.75, 4.9, 26.61], [3.64, 1.85, 26.07], [3.9, 10.05, 26.08], [7.06, 5.32, 27.02], [2.21, 7.67, 26.04], [1.66, 11.61, 26.89], [5.41, 3.32, 40.6], [5.44, 1.16, 39.35], [0.09, 3.71, 38.66], [0.09, 11.49, 38.1], [5.43, 2.43, 37.2], [5.43, 0.07, 36.14], [0.09, 2.8, 35.32], [0.09, 10.51, 34.73], [5.43, 1.46, 33.93], [5.43, 10.87, 32.85], [0.09, 1.86, 32.02], [5.43, 3.68, 31.42], [5.42, 0.51, 30.69], [0.05, 4.0, 29.49], [0.1, 0.89, 28.91], [5.38, 2.51, 28.11], [0.07, 9.2, 40.6], [0.09, 7.04, 39.35], [1.87, 9.6, 38.66], [1.87, 5.6, 38.1], [0.09, 8.31, 37.2], [0.09, 5.95, 36.14], [1.87, 8.69, 35.32], [1.87, 4.63, 34.73], [0.09, 7.35, 33.93], [0.1, 4.99, 32.82], [1.87, 7.72, 32.01], [0.09, 9.55, 31.44], [0.08, 6.36, 30.62], [1.87, 9.96, 29.55], [1.87, 6.78, 28.75], [0.02, 8.65, 28.15], [1.85, 3.32, 40.6], [1.87, 1.16, 39.35], [3.65, 3.71, 38.66], [3.65, 11.49, 38.1], [1.87, 2.43, 37.2], [1.87, 0.07, 36.14], [3.65, 2.8, 35.32], [3.65, 10.51, 34.73], [1.87, 1.46, 33.93], [1.87, 10.87, 32.84], [3.65, 1.87, 32.03], [1.89, 3.69, 31.38], [1.87, 0.5, 30.71], [3.71, 4.08, 29.42], [3.62, 0.72, 28.84], [1.97, 2.68, 28.16], [3.63, 9.2, 40.6], [3.66, 7.04, 39.35], [5.43, 9.6, 38.66], [5.44, 5.6, 38.1], [3.65, 8.31, 37.2], [3.65, 5.95, 36.14], [5.43, 8.69, 35.32], [5.43, 4.63, 34.73], [3.65, 7.35, 33.93], [3.65, 5.0, 32.83], [5.43, 7.72, 32.01], [3.65, 9.55, 31.44], [3.64, 6.36, 30.61], [5.45, 9.99, 29.55], [5.42, 6.74, 28.78], [3.71, 8.59, 28.31]], "relaxed_positions_A": [[5.22, 5.89, 7.46], [5.38, 1.96, 7.4], [5.38, 9.81, 7.4], [3.69, 3.67, 8.8], [3.68, 8.11, 8.8], [3.76, 11.77, 8.97], [6.87, 4.02, 9.05], [6.87, 7.75, 9.05], [1.6, 9.92, 9.64], [1.61, 1.86, 9.63], [1.87, 5.89, 9.62], [5.71, 11.77, 10.94], [5.05, 7.72, 11.17], [5.05, 4.06, 11.17], [0.04, 5.89, 12.11], [0.01, 2.35, 12.09], [0.01, 9.42, 12.09], [3.52, 1.64, 11.93], [3.52, 10.13, 11.93], [2.06, 4.0, 13.17], [2.06, 7.77, 13.17], [1.49, 11.77, 13.28], [5.06, 5.89, 14.25], [5.37, 1.93, 14.36], [5.37, 9.84, 14.36], [0.0, 7.64, 15.11], [0.0, 4.13, 15.11], [3.48, 0.0, 15.48], [3.56, 8.02, 15.78], [3.56, 3.75, 15.78], [1.49, 9.86, 16.58], [1.49, 1.91, 16.58], [1.75, 5.89, 16.65], [5.37, 11.77, 17.7], [5.64, 7.79, 17.77], [5.64, 3.98, 17.77], [3.56, 9.63, 18.57], [3.56, 2.14, 18.57], [3.64, 5.89, 18.87], [0.0, 10.02, 19.24], [0.0, 1.75, 19.24], [1.75, 3.96, 19.99], [1.75, 7.81, 19.99], [2.06, 0.0, 20.1], [5.64, 5.89, 21.07], [5.06, 1.88, 21.18], [5.06, 9.89, 21.18], [0.02, 11.73, 22.09], [0.06, 8.3, 22.25], [7.13, 3.56, 22.26], [3.57, 7.56, 22.16], [3.55, 4.22, 22.14], [2.06, 9.96, 23.45], [1.87, 1.94, 23.62], [1.53, 5.84, 23.34], [5.69, 0.17, 24.73], [5.38, 7.81, 24.51], [5.07, 4.02, 24.64], [0.16, 2.44, 26.14], [0.12, 9.59, 25.65], [2.82, 4.89, 26.76], [3.67, 1.85, 26.09], [3.94, 9.99, 26.1], [7.08, 5.29, 27.08], [2.2, 7.62, 26.03], [1.71, 11.61, 26.93], [5.42, 3.29, 40.7], [5.45, 1.12, 39.44], [0.1, 3.68, 38.76], [0.1, 11.46, 38.2], [5.44, 2.4, 37.3], [5.44, 0.04, 36.23], [0.1, 2.77, 35.42], [0.1, 10.48, 34.82], [5.44, 1.43, 34.02], [5.44, 10.86, 32.93], [0.09, 1.85, 32.13], [5.44, 3.65, 31.5], [5.43, 0.49, 30.75], [0.07, 3.98, 29.57], [0.07, 0.9, 28.94], [5.37, 2.52, 28.11], [0.08, 9.17, 40.7], [0.1, 7.01, 39.44], [1.88, 9.57, 38.76], [1.88, 5.57, 38.2], [0.09, 8.28, 37.3], [0.1, 5.92, 36.23], [1.88, 8.66, 35.42], [1.88, 4.6, 34.82], [0.1, 7.32, 34.02], [0.1, 4.98, 32.9], [1.89, 7.69, 32.11], [0.12, 9.52, 31.54], [0.1, 6.35, 30.67], [1.87, 9.95, 29.63], [1.89, 6.75, 28.8], [0.07, 8.67, 28.21], [1.86, 3.29, 40.7], [1.88, 1.12, 39.44], [3.66, 3.68, 38.76], [3.66, 11.46, 38.2], [1.88, 2.4, 37.3], [1.88, 0.04, 36.23], [3.66, 2.77, 35.42], [3.66, 10.48, 34.82], [1.88, 1.43, 34.02], [1.88, 10.86, 32.93], [3.65, 1.84, 32.12], [1.89, 3.66, 31.48], [1.85, 0.5, 30.77], [3.69, 4.02, 29.55], [3.61, 0.76, 28.92], [1.97, 2.67, 28.22], [3.64, 9.17, 40.7], [3.66, 7.01, 39.44], [5.44, 9.57, 38.76], [5.44, 5.57, 38.2], [3.66, 8.28, 37.3], [3.66, 5.92, 36.23], [5.44, 8.66, 35.42], [5.44, 4.6, 34.82], [3.66, 7.32, 34.02], [3.66, 4.98, 32.91], [5.44, 7.71, 32.1], [3.65, 9.53, 31.53], [3.67, 6.35, 30.67], [5.47, 9.93, 29.68], [5.45, 6.76, 28.82], [3.71, 8.63, 28.38]], "largest_force_eV_per_A": 0.033}, "notes_on_the_results": {"warnings": ["The joined cell has rearranged, moving an atom of Te in Zr₅Te₆ by 2.0 Å, and another search could end elsewhere."]}, "run_times": ["structure search with the learned potential PET-MAD and D3 (130 atoms): 327 s on 16 vCPUs (AMD EPYC).", "r²SCAN+rVV10 relaxation of a slab in our DFT code, 7 runs (64 to 130 atoms): 93 to 600 s each on 16 vCPUs (AMD EPYC, Intel Xeon).", "r²SCAN+rVV10 single point of a slab in our DFT code, 3 runs (130 atoms): 289 to 650 s each on 60 vCPUs (AMD EPYC, Intel Xeon).", "r²SCAN+rVV10 single point of a slab in our DFT code, 4 runs (64 to 66 atoms): 74 to 270 s each on 16 vCPUs (Intel Xeon)."]}